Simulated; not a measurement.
{"formula": "Sc3SnB", "space_group": "Pm-3m", "property": "thermal expansion", "method": {"name": "the quasi-harmonic approximation to first order (Grüneisen's relation), by finite displacements in r²SCAN", "program": "The DFT code for the forces and stresses, with our own scripts for the phonons and their sums", "known_error": "In our test of r²SCAN on 24 metals, mostly elements, the mean coefficient near 300 K was typically 10% from the measured one, and nine in ten were within 27%."}, "notes": ["The phonons are frozen waves at 3 special wavevectors, in supercells of up to 20 atoms, with the crystal pulled and pushed by up to 0.8%.", "The modes and the stiffness are kept as at 0 K, so above 300 K a real crystal's coefficient usually rises further than these do.", "The full quasi-harmonic approximation, which lets the crystal soften as it swells and here, as a simplification, takes each frequency as a straight line in the strain, is no surer than the first order.", "In our test, a finer set of wavevectors typically moved the Grüneisen parameter of a group of modes by under 0.1, but by up to 0.4, and its mean frequency by up to 6%.", "The listed modes are at the volume of 0 K, and their Grüneisen parameters are for pressure from all sides. A single mode's is less sure than a group's, above all at a low frequency.", "Left out are defects, melting and other changes of phase, and any anharmonicity beyond the modes' shift with strain.", "A mean coefficient is over the directions, and at one temperature unless a range is named. The bulk moduli are Reuss's bound. Those at 0 and 300 K are the static lattice's at those temperatures' volumes, so they have only the softening that comes from swelling. The modes are grouped by frequency, and their Grüneisen parameters are weighted by heat capacity. Those, the thermal pressures and any compliances are at the volume of 0 K with zero-point motion, and the mean coefficient is the thermal pressure over three times the modulus there.", "Wavevectors q are in the reciprocal axes of the conventional cell.", "The values leave out spin–orbit coupling."], "caution": "The crystal's structure or ground state is in some doubt; see the notes after the results.", "structure": {"cell": {"a": 4.647}, "sites": [["Sc", "3c", 0, 0.5, 0.5], ["Sn", "1a", 0, 0, 0], ["B", "1b", 0.5, 0.5, 0.5]], "relaxed_in": "r²SCAN", "starting_structure": "a measured one from the Crystallography Open Database"}, "values": {"mean_linear_expansion_at_300_K_1e-6_per_K": 9.0, "mean_linear_expansion_by_temperature_1e-6_per_K": {"100 K": 5.4, "200 K": 8.0, "300 K": 9.0, "400 K": 9.5, "500 K": 9.8, "700 K": 10.0, "1000 K": 10.2, "1300 K": 10.2}, "mean_linear_expansion_from_300_to_1000_K_1e-6_per_K": 9.9, "fully_quasi_harmonic_expansion_at_300_K_1e-6_per_K": 9.4, "mean_gruneisen_parameter_at_300_K": 1.3, "mean_frequency_by_third_of_the_modes_cm-1": {"lowest": 105, "middle": 189, "highest": 438}, "gruneisen_parameter_by_third_of_the_modes": {"lowest": 1.4, "middle": 1.2, "highest": 1.2}, "part_of_mean_expansion_by_third_of_the_modes_1e-6_per_K": {"lowest": 3.7, "middle": 3.0, "highest": 2.3}, "thermal_pressure_at_300_K_MPa_per_K": 2.3, "zero_point_swelling_percent_of_volume": 0.51, "volume_at_300_K_Å3_per_atom": 20.28, "density_at_300_K_g_per_cm3": 4.33, "static_bulk_modulus_GPa": 88, "bulk_modulus_at_0_K_GPa": 86, "bulk_modulus_at_300_K_GPa": 85, "heat_capacity_at_constant_pressure_at_300_K_J_per_K_mol_atoms": 22.1, "specific_heat_at_300_K_J_per_g_K": 0.418, "electrons_part_of_heat_capacity_J_per_K_mol_atoms": 0.2, "calculated_wavevectors": [{"at": "q = (1/4, 0, 0)", "percent_of_zone": 25.0, "modes_as_cm-1_and_gruneisen_parameter": [[63, 1.1], [63, 1.1], [89, 1.5], [127, 1.9], [127, 1.9], [156, 1.7], [165, 0.9], [171, 1.04], [171, 1.04], [236, 1.03], [236, 1.03], [271, 1.26], [497, 1.25], [497, 1.25], [551, 1.06]]}, {"at": "q = (1/2, 1/4, 0)", "percent_of_zone": 50.0, "modes_as_cm-1_and_gruneisen_parameter": [[94, 1.7], [94, 1.2], [103, 1.4], [119, 1.6], [143, 1.3], [158, 1.5], [168, 1.3], [168, 1.4], [219, 0.88], [219, 1.11], [261, 1.29], [320, 1.38], [508, 1.33], [540, 1.15], [568, 0.96]]}, {"at": "q = (1/2, 1/2, 1/4)", "percent_of_zone": 25.0, "modes_as_cm-1_and_gruneisen_parameter": [[96, 1.5], [102, 1.6], [103, 1.3], [103, 1.3], [127, 1.3], [127, 1.3], [201, 1.42], [201, 1.42], [225, 1.23], [257, 1.28], [292, 1.59], [343, 1.35], [540, 1.17], [560, 1.0], [560, 1.0]]}]}, "measured": ["Measured: volume 19.10 Å³/atom (diffraction)."], "ground_state": {"method": "r²SCAN", "program": "dft", "energy_above_hull_meV_per_atom": 0, "magnetic_order": "none"}, "notes_on_the_results": {"notes": ["The wavevectors were chosen by the learned potentials PET-OMAD and PET-MAD, which give 8.6 and 9.7 × 10⁻⁶/K for the mean coefficient at 300 K, on structures that the potentials relaxed and DFT didn't. In our tests such a set typically missed a denser one's mean coefficient by 1%, and one time in ten by 4%.", "No mode at these wavevectors has a negative Grüneisen parameter.", "In DFT the crystal has no imaginary mode at the wavevectors that were calculated for these numbers, near the volume that zero-point motion gives it. The electrons are smeared by 0.25 eV, which can hide an instability that comes from states near the Fermi level. The crystal is stable throughout the zone in the learned potentials PET-OMAD, PET-MAD and PET-OMat, on structures that the potentials relaxed and DFT didn't.", "A separate calculation of its harmonic spectrum, by frozen waves, found no imaginary mode at its own wavevectors.", "The remaining notes are on the crystal's structure and ground state.", "Its volume ends 5% larger than in the measured structure from which it began, which is beyond the usual error."]}, "run_times": {"this_property": ["The learned potential PET-OMAD, relaxation, and quasi-harmonic phonons in supercells (5-atom unit cell): 20 s on 4 vCPUs (AMD EPYC).", "The learned potential PET-MAD, relaxation, and quasi-harmonic phonons in supercells (5-atom unit cell): 46 s on 4 vCPUs (AMD EPYC).", "The learned potential PET-OMat, relaxation, and quasi-harmonic phonons in supercells (5-atom unit cell): 34 s on 4 vCPUs (AMD EPYC).", "r²SCAN single point, 6 runs (5 atoms, 864 k-points): 9 to 14 s each on 4 vCPUs (Intel Xeon), summing to 68 s.", "r²SCAN single point, 14 runs (20 atoms): from 22 s (64 k-points) to 85 s (96 k-points) on 16 vCPUs (Intel Xeon), summing to 8.8 min.", "Together these used 2.5 vCPU-hours."]}}